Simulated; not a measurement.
{"formula": "Ta6SnSb", "space_group": "Pm-3", "property": "Bader charges", "method": {"name": "r²SCAN, with Bader's analysis of the density", "program": "our DFT code", "known_error": "In our tests on over 100 crystals, our DFT code's and VASP's mean charges of an element differed by 0.01 e in the median, and by about 0.3 e at most, in perchlorates, where our DFT code's match a calculation with all the electrons."}, "notes": ["A Bader charge is not an oxidation state: in a salt it's usually smaller, and in an alloy it also counts how the atoms share the space.", "Our own script averages the atoms' charges, and gives any maximum of the density on a bond between two like atoms of a non-metal or metalloid to those atoms.", "Electrons between the atoms, as in an electride, count as an atom's unless the density has a maximum there.", "The values leave out spin–orbit coupling."], "values": {"mean_charges_e": {"Ta": 0.32, "Sn": -0.86, "Sb": -1.09}, "mean_basin_volumes_Å3": {"Ta": 17.3, "Sn": 21.0, "Sb": 22.4}}, "structure": {"cell": {"a": 5.282}, "sites": [["Ta", "6f", 0.2511, 0, 0.5], ["Sn", "1a", 0, 0, 0], ["Sb", "1b", 0.5, 0.5, 0.5]], "relaxed_in": "r²SCAN", "starting_structure": "a calculated one from the Open Quantum Materials Database"}, "ground_state": {"method": "r²SCAN", "program": "our DFT code", "energy_above_hull_meV_per_atom": 0, "magnetic_order": "none"}, "run_times": {"this_property": ["Our DFT code, r²SCAN single point with Bader charges (8 atoms, 686 k-points): 22 s on 4 vCPUs (AMD EPYC)."]}}